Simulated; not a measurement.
{"series": "Bi in the voids of amorphous conductors", "what_changes": "the host", "about": "These values are gathered from the members' own records, and the series may have further members that aren't given here. A pair of members is compared in the methods that have both. The methods disagree on it if two put it in opposite orders, each by more than any stated margin, and it's otherwise too close to tell if one is within that margin. Signs are counted likewise. A percentage is null where the mean size is within the margin. Agreement between methods doesn't show that they're right.", "quantities": [{"quantity": "the mean solution energy of an extra atom that was put into a void, against its element, in eV", "methods_and_checks": [{"for": ["amorphous Al₆₀Ti₄₀", "amorphous Co₅₀Ta₅₀", "amorphous Co₅₀Ti₅₀", "amorphous Co₅₀Zr₅₀", "amorphous Co₅₅W₄₅", "amorphous Cu₅₀Ta₅₀", "amorphous Ir₄₅Ta₅₅", "amorphous Ni₅₀Ta₅₀", "amorphous Ni₅₀Zr₅₀", "amorphous Ni₅₅W₄₅", "amorphous Ni₆₀Nb₄₀", "amorphous Ru₅₀Ta₅₀", "amorphous Ru₅₀Ti₅₀", "amorphous Ru₅₀Zr₅₀", "amorphous Ru₇₀Ta₃₀"], "about": "Plane-wave PAW DFT, on paths that a learned potential proposed, in cells of 100 to 120 atoms that learned potentials quenched. The other methods are single points on them, and PBEsol's and RPBE's are scaled to their own volumes. This missed its check. In 16 scored cases in glasses of metals alone, the main method's mean barrier was on average 48% from the measured activation energy of diffusion (Hahn et al., 1987; Dörner and Mehrer, 1991; Sharma et al., 1994; Faupel et al., 2003; Rigoni et al., 2024), and too low in all, where our mark was 20%. So these single hops' barriers and rates shouldn't be taken for those of long-range diffusion. Changes between guests in one glass were off by a mean of 0.18 eV, or 65% of their measured size, and 8 of the 8 over 0.3 eV had the right sign. Ag's mean barrier in CuZr was 32% over a doubtful measurement that we had set aside beforehand. No solution energy was checked. Sites differ, so in nitrides and carbides a case's mean solution energy has a standard error of about 0.24 eV (34% of its typical size), and its mean barrier one of 0.23 eV (18%). In other hosts those are 0.16 eV (26%) and 0.18 eV (16%)."}, {"for": ["amorphous Co₂₀Fe₆₀B₂₀", "amorphous Co₆₉W₁₄P₁₇", "amorphous Ni₈₀P₂₀", "amorphous Pd₇₈Cu₆Si₁₆", "amorphous Pd₈₀Si₂₀", "amorphous Ru₇₂B₂₈", "amorphous Ru₈₀P₂₀"], "about": "Plane-wave PAW DFT, on paths that a learned potential proposed, in cells of 100 to 120 atoms that learned potentials quenched. The other methods are single points on them, and PBEsol's and RPBE's are scaled to their own volumes. This missed its check. In 16 scored cases in Pd–Cu–Si and Fe–Ni–B glasses, the main method's mean barrier was on average 58% from the measured activation energy of diffusion (as tabulated by Faupel et al., Rev. Mod. Phys., 2003), and too low in all, where our mark was 25%. So these single hops' barriers and rates shouldn't be taken for those of long-range diffusion. Changes between guests in one glass were off by a mean of 0.84 eV, or 95% of their measured size, and 29 of the 45 over 0.3 eV had the right sign. No solution energy was checked. Sites differ, so in nitrides and carbides a case's mean solution energy has a standard error of about 0.24 eV (34% of its typical size), and its mean barrier one of 0.23 eV (18%). In other hosts those are 0.16 eV (26%) and 0.18 eV (16%)."}, {"for": ["amorphous Hf₄₁Si₁₁N₄₈", "amorphous MoN", "amorphous Mo₂C", "amorphous Mo₃₆Si₁₈N₄₆", "amorphous NbN", "amorphous Ru₃₇Ta₃₇N₂₆", "amorphous TaB₂", "amorphous TaC", "amorphous TaN", "amorphous Ta₂N", "amorphous Ta₃₆Si₁₄N₅₀", "amorphous Ta₃₉Al₁₄N₄₇", "amorphous Ta₄N", "amorphous Ta₄N₅", "amorphous Ta₄₀W₃₅Si₂₅", "amorphous Ta₅₀C₂₅N₂₅", "amorphous Ta₅₀N₃₂O₁₈", "amorphous Ta₅₀Si₂₀N₃₀", "amorphous Ta₇₅Si₂₅", "amorphous TiB₂", "amorphous TiN", "amorphous TiSi", "amorphous Ti₃₅Al₁₅N₅₀", "amorphous Ti₃₅Si₂₂N₄₃", "amorphous Ti₃₇Al₂₇C₃₆", "amorphous Ti₃₈B₂₅N₃₇", "amorphous Ti₄₂C₁₇N₄₁", "amorphous Ti₄₂Si₈N₅₀", "amorphous Ti₄₇N₃₃O₂₀", "amorphous VN", "amorphous WN", "amorphous WSi₂", "amorphous W₂C", "amorphous W₂N", "amorphous W₃₆Si₁₄N₅₀", "amorphous W₃₉Si₂₃N₃₈", "amorphous W₄N", "amorphous W₅₀Si₂₀N₃₀", "amorphous W₆₄B₂₀N₁₆", "amorphous ZrB₂", "amorphous Zr₄₁Si₁₁N₄₈"], "about": "Plane-wave PAW DFT, on paths that a learned potential proposed, in cells of 100 to 120 atoms that learned potentials quenched. The other methods are single points on them, and PBEsol's and RPBE's are scaled to their own volumes. This missed its check. It rests on three loose measurements of Cu's activation energy, with a mark of 25% on average. The last probably includes the energy of solution, and our mean top over the element is 58% under it. We found no value that we could use for amorphous Ta–N, Ta–Si–N, Ti–Si–N, W–N or a carbide. In 32 scored cases in metallic glasses the same barrier was on average 53% off, and too low in all. So these single hops' barriers and rates shouldn't be taken for those of long-range diffusion. No solution energy was checked. Sites differ, so in nitrides and carbides a case's mean solution energy has a standard error of about 0.24 eV (34% of its typical size), and its mean barrier one of 0.23 eV (18%). In other hosts those are 0.16 eV (26%) and 0.18 eV (16%)."}], "members": [{"member": "amorphous Al₆₀Ti₄₀"}, {"member": "amorphous Co₂₀Fe₆₀B₂₀"}, {"member": "amorphous Co₅₀Ta₅₀"}, {"member": "amorphous Co₅₀Ti₅₀"}, {"member": "amorphous Co₅₀Zr₅₀"}, {"member": "amorphous Co₅₅W₄₅"}, {"member": "amorphous Co₆₉W₁₄P₁₇"}, {"member": "amorphous Cu₅₀Ta₅₀", "note": "In 5 of 6 places it took a host atom's site. Its record has doubts on 1 of 6 places.", "r²SCAN": 1.74, "PBEsol": 1.64, "RPBE": 1.72}, {"member": "amorphous Hf₄₁Si₁₁N₄₈", "note": "In 1 of 6 places it took a host atom's site.", "r²SCAN": 1.98, "PBEsol": 1.6, "RPBE": 2.18}, {"member": "amorphous Ir₄₅Ta₅₅", "note": "In 3 of 6 places it took a host atom's site.", "r²SCAN": 2.37, "PBEsol": 1.99, "RPBE": 2.31}, {"member": "amorphous MoN", "note": "In 1 of 6 places it took a host atom's site. Its record has doubts on 1 of 6 places.", "r²SCAN": 1.93, "PBEsol": 1.36, "RPBE": 2.2}, {"member": "amorphous Mo₂C", "note": "In 2 of 6 places it took a host atom's site. Its record has doubts on 1 of 6 places.", "r²SCAN": 3.41, "PBEsol": 3.06, "RPBE": 3.4}, {"member": "amorphous Mo₃₆Si₁₈N₄₆"}, {"member": "amorphous NbN", "note": "In 3 of 6 places it took a host atom's site. Its record has doubts on 2 of 6 places.", "r²SCAN": 2.25, "PBEsol": 1.88, "RPBE": 2.37}, {"member": "amorphous Ni₅₀Ta₅₀", "note": "In 5 of 6 places it took a host atom's site.", "r²SCAN": 2.53, "PBEsol": 2.33, "RPBE": 2.45}, {"member": "amorphous Ni₅₀Zr₅₀", "note": "In 3 of 6 places it took a host atom's site.", "r²SCAN": 0.25, "PBEsol": 0.25, "RPBE": 0.48}, {"member": "amorphous Ni₅₅W₄₅", "note": "In 6 of 6 places it took a host atom's site. Its record has doubts on 2 of 6 places.", "r²SCAN": 2.26, "PBEsol": 2.03, "RPBE": 2.22}, {"member": "amorphous Ni₆₀Nb₄₀", "note": "In 5 of 6 places it took a host atom's site. Its record has doubts on 1 of 6 places.", "r²SCAN": 2.02, "PBEsol": 1.87, "RPBE": 1.93}, {"member": "amorphous Ni₈₀P₂₀"}, {"member": "amorphous Pd₇₈Cu₆Si₁₆", "note": "In 3 of 6 places it took a host atom's site.", "r²SCAN": 0.05, "PBEsol": -0.13, "RPBE": 0.0}, {"member": "amorphous Pd₈₀Si₂₀", "note": "In 4 of 6 places it took a host atom's site.", "r²SCAN": 0.24, "PBEsol": 0.1, "RPBE": 0.12}, {"member": "amorphous Ru₃₇Ta₃₇N₂₆", "note": "In 2 of 6 places it took a host atom's site.", "r²SCAN": 2.8, "PBEsol": 2.23, "RPBE": 2.63}, {"member": "amorphous Ru₅₀Ta₅₀", "note": "In 2 of 6 places it took a host atom's site. Its record has doubts on 1 of 6 places.", "r²SCAN": 2.4, "PBEsol": 2.25, "RPBE": 2.37}, {"member": "amorphous Ru₅₀Ti₅₀", "note": "5 of 6 places gave a value. In 3 of 6 places it took a host atom's site. Its record has doubts on 1 of 6 places.", "r²SCAN": 1.27, "PBEsol": 0.93, "RPBE": 1.24}, {"member": "amorphous Ru₅₀Zr₅₀", "note": "In 3 of 6 places it took a host atom's site.", "r²SCAN": 0.55, "PBEsol": 0.38, "RPBE": 0.64}, {"member": "amorphous Ru₇₀Ta₃₀", "note": "In 4 of 6 places it took a host atom's site.", "r²SCAN": 1.78, "PBEsol": 1.58, "RPBE": 1.76}, {"member": "amorphous Ru₇₂B₂₈", "note": "In 2 of 6 places it took a host atom's site. Its record has doubts on 1 of 6 places.", "r²SCAN": 2.54, "PBEsol": 2.4, "RPBE": 2.48}, {"member": "amorphous Ru₈₀P₂₀", "note": "In 5 of 6 places it took a host atom's site. Its record has doubts on 1 of 6 places.", "r²SCAN": 2.28, "PBEsol": 2.11, "RPBE": 2.17}, {"member": "amorphous TaB₂", "note": "In 4 of 6 places it took a host atom's site. Its record has doubts on 1 of 6 places.", "r²SCAN": 4.86, "PBEsol": 4.24, "RPBE": 4.54}, {"member": "amorphous TaC", "note": "In 2 of 6 places it took a host atom's site. Its record has doubts on 2 of 6 places.", "r²SCAN": 2.39, "PBEsol": 1.69, "RPBE": 2.29}, {"member": "amorphous TaN", "note": "Its record has doubts on 2 of 6 places.", "r²SCAN": 2.53, "PBEsol": 2.1, "RPBE": 2.59}, {"member": "amorphous Ta₂N", "note": "In 1 of 6 places it took a host atom's site. Its record has doubts on 2 of 6 places.", "r²SCAN": 1.31, "PBEsol": 0.89, "RPBE": 1.39}, {"member": "amorphous Ta₃₆Si₁₄N₅₀", "note": "In 1 of 6 places it took a host atom's site. Its record has doubts on 5 of 6 places.", "r²SCAN": 2.65, "PBEsol": 1.83, "RPBE": 2.61}, {"member": "amorphous Ta₃₉Al₁₄N₄₇", "note": "In 1 of 6 places it took a host atom's site.", "r²SCAN": 2.83, "PBEsol": 2.51, "RPBE": 2.79}, {"member": "amorphous Ta₄N", "note": "In 1 of 6 places it took a host atom's site.", "r²SCAN": 1.11, "PBEsol": 1.03, "RPBE": 1.29}, {"member": "amorphous Ta₄N₅", "note": "In 1 of 6 places it took a host atom's site. Its record has doubts on 1 of 6 places.", "r²SCAN": 2.29, "PBEsol": 1.8, "RPBE": 2.46}, {"member": "amorphous Ta₄₀W₃₅Si₂₅", "note": "In 4 of 6 places it took a host atom's site. Its record has doubts on 4 of 6 places.", "r²SCAN": 3.4, "PBEsol": 3.08, "RPBE": 3.33}, {"member": "amorphous Ta₅₀C₂₅N₂₅", "note": "In 2 of 6 places it took a host atom's site. Its record has doubts on 2 of 6 places.", "r²SCAN": 2.95, "PBEsol": 2.25, "RPBE": 2.83}, {"member": "amorphous Ta₅₀N₃₂O₁₈", "note": "In 1 of 6 places it took a host atom's site.", "r²SCAN": 2.08, "PBEsol": 1.63, "RPBE": 2.57}, {"member": "amorphous Ta₅₀Si₂₀N₃₀", "note": "In 3 of 6 places it took a host atom's site. Its record has doubts on 1 of 6 places.", "r²SCAN": 2.09, "PBEsol": 1.91, "RPBE": 2.08}, {"member": "amorphous Ta₇₅Si₂₅", "note": "In 5 of 6 places it took a host atom's site. Its record has doubts on 1 of 6 places.", "r²SCAN": 2.91, "PBEsol": 2.65, "RPBE": 2.93}, {"member": "amorphous TiB₂"}, {"member": "amorphous TiN", "note": "In 1 of 4 places it took a host atom's site. Its record has doubts on 3 of 4 places.", "r²SCAN": 2.24, "PBEsol": 1.82, "RPBE": 2.37}, {"member": "amorphous TiSi", "note": "In 6 of 6 places it took a host atom's site.", "r²SCAN": 1.67, "PBEsol": 1.48, "RPBE": 1.62}, {"member": "amorphous Ti₃₅Al₁₅N₅₀", "note": "In 2 of 6 places it took a host atom's site. Its record has doubts on 2 of 6 places.", "r²SCAN": 1.72, "PBEsol": 1.43, "RPBE": 1.77}, {"member": "amorphous Ti₃₅Si₂₂N₄₃"}, {"member": "amorphous Ti₃₇Al₂₇C₃₆", "note": "In 4 of 6 places it took a host atom's site. Its record has doubts on 2 of 6 places.", "r²SCAN": 2.06, "PBEsol": 1.79, "RPBE": 2.02}, {"member": "amorphous Ti₃₈B₂₅N₃₇", "note": "In 2 of 6 places it took a host atom's site. Its record has doubts on 1 of 6 places.", "r²SCAN": 3.47, "PBEsol": 2.74, "RPBE": 3.42}, {"member": "amorphous Ti₄₂C₁₇N₄₁", "note": "Its record has doubts on 1 of 6 places.", "r²SCAN": 1.8, "PBEsol": 1.16, "RPBE": 1.98}, {"member": "amorphous Ti₄₂Si₈N₅₀", "note": "Its record has doubts on 1 of 6 places.", "PBEsol": 0.51, "RPBE": 1.29}, {"member": "amorphous Ti₄₇N₃₃O₂₀", "note": "In 1 of 6 places it took a host atom's site. Its record has doubts on 2 of 6 places.", "PBEsol": 1.66, "RPBE": 2.28}, {"member": "amorphous VN"}, {"member": "amorphous WN", "note": "Its record has doubts on 2 of 6 places.", "r²SCAN": 2.2, "PBEsol": 1.57, "RPBE": 2.27}, {"member": "amorphous WSi₂", "note": "In 1 of 6 places it took a host atom's site. Its record has doubts on 2 of 6 places.", "r²SCAN": 2.61, "PBEsol": 2.29, "RPBE": 2.5}, {"member": "amorphous W₂C", "note": "In 4 of 6 places it took a host atom's site. Its record has doubts on 3 of 6 places.", "r²SCAN": 3.97, "PBEsol": 3.59, "RPBE": 3.81}, {"member": "amorphous W₂N", "note": "In 1 of 6 places it took a host atom's site. Its record has doubts on 2 of 6 places.", "PBEsol": 1.53, "RPBE": 2.11}, {"member": "amorphous W₃₆Si₁₄N₅₀", "note": "Its record has doubts on 2 of 6 places.", "r²SCAN": 1.59, "PBEsol": 1.08, "RPBE": 1.87}, {"member": "amorphous W₃₉Si₂₃N₃₈", "note": "Its record has doubts on 3 of 6 places.", "r²SCAN": 2.29, "PBEsol": 1.71, "RPBE": 2.27}, {"member": "amorphous W₄N", "note": "In 2 of 6 places it took a host atom's site. Its record has doubts on 1 of 6 places.", "r²SCAN": 3.34, "PBEsol": 3.01, "RPBE": 3.26}, {"member": "amorphous W₅₀Si₂₀N₃₀", "note": "In 3 of 6 places it took a host atom's site. Its record has doubts on 4 of 6 places.", "r²SCAN": 2.29, "PBEsol": 1.71, "RPBE": 2.23}, {"member": "amorphous W₆₄B₂₀N₁₆", "note": "In 2 of 6 places it took a host atom's site. Its record has doubts on 1 of 6 places.", "r²SCAN": 2.69, "PBEsol": 2.37, "RPBE": 2.64}, {"member": "amorphous ZrB₂", "note": "In 3 of 6 places it took a host atom's site. Its record has doubts on 1 of 6 places.", "PBEsol": 2.8, "RPBE": 3.06}, {"member": "amorphous Zr₄₁Si₁₁N₄₈", "note": "In 2 of 6 places it took a host atom's site.", "r²SCAN": 1.53, "PBEsol": 1.11, "RPBE": 1.76}]}, {"quantity": "the mean barrier of the lowest single hop that was found from where it came to rest, in eV", "methods_and_checks": [{"for": ["amorphous Al₆₀Ti₄₀", "amorphous Co₅₀Ta₅₀", "amorphous Co₅₀Ti₅₀", "amorphous Co₅₀Zr₅₀", "amorphous Co₅₅W₄₅", "amorphous Cu₅₀Ta₅₀", "amorphous Ir₄₅Ta₅₅", "amorphous Ni₅₀Ta₅₀", "amorphous Ni₅₀Zr₅₀", "amorphous Ni₅₅W₄₅", "amorphous Ni₆₀Nb₄₀", "amorphous Ru₅₀Ta₅₀", "amorphous Ru₅₀Ti₅₀", "amorphous Ru₅₀Zr₅₀", "amorphous Ru₇₀Ta₃₀"], "about": "Plane-wave PAW DFT, on paths that a learned potential proposed, in cells of 100 to 120 atoms that learned potentials quenched. The other methods are single points on them, and PBEsol's and RPBE's are scaled to their own volumes. This missed its check. In 16 scored cases in glasses of metals alone, the main method's mean barrier was on average 48% from the measured activation energy of diffusion (Hahn et al., 1987; Dörner and Mehrer, 1991; Sharma et al., 1994; Faupel et al., 2003; Rigoni et al., 2024), and too low in all, where our mark was 20%. So these single hops' barriers and rates shouldn't be taken for those of long-range diffusion. Changes between guests in one glass were off by a mean of 0.18 eV, or 65% of their measured size, and 8 of the 8 over 0.3 eV had the right sign. Ag's mean barrier in CuZr was 32% over a doubtful measurement that we had set aside beforehand. No solution energy was checked. Sites differ, so in nitrides and carbides a case's mean solution energy has a standard error of about 0.24 eV (34% of its typical size), and its mean barrier one of 0.23 eV (18%). In other hosts those are 0.16 eV (26%) and 0.18 eV (16%)."}, {"for": ["amorphous Co₂₀Fe₆₀B₂₀", "amorphous Co₆₉W₁₄P₁₇", "amorphous Ni₈₀P₂₀", "amorphous Pd₇₈Cu₆Si₁₆", "amorphous Pd₈₀Si₂₀", "amorphous Ru₇₂B₂₈", "amorphous Ru₈₀P₂₀"], "about": "Plane-wave PAW DFT, on paths that a learned potential proposed, in cells of 100 to 120 atoms that learned potentials quenched. The other methods are single points on them, and PBEsol's and RPBE's are scaled to their own volumes. This missed its check. In 16 scored cases in Pd–Cu–Si and Fe–Ni–B glasses, the main method's mean barrier was on average 58% from the measured activation energy of diffusion (as tabulated by Faupel et al., Rev. Mod. Phys., 2003), and too low in all, where our mark was 25%. So these single hops' barriers and rates shouldn't be taken for those of long-range diffusion. Changes between guests in one glass were off by a mean of 0.84 eV, or 95% of their measured size, and 29 of the 45 over 0.3 eV had the right sign. No solution energy was checked. Sites differ, so in nitrides and carbides a case's mean solution energy has a standard error of about 0.24 eV (34% of its typical size), and its mean barrier one of 0.23 eV (18%). In other hosts those are 0.16 eV (26%) and 0.18 eV (16%)."}, {"for": ["amorphous Hf₄₁Si₁₁N₄₈", "amorphous MoN", "amorphous Mo₂C", "amorphous Mo₃₆Si₁₈N₄₆", "amorphous NbN", "amorphous Ru₃₇Ta₃₇N₂₆", "amorphous TaB₂", "amorphous TaC", "amorphous TaN", "amorphous Ta₂N", "amorphous Ta₃₆Si₁₄N₅₀", "amorphous Ta₃₉Al₁₄N₄₇", "amorphous Ta₄N", "amorphous Ta₄N₅", "amorphous Ta₄₀W₃₅Si₂₅", "amorphous Ta₅₀C₂₅N₂₅", "amorphous Ta₅₀N₃₂O₁₈", "amorphous Ta₅₀Si₂₀N₃₀", "amorphous Ta₇₅Si₂₅", "amorphous TiB₂", "amorphous TiN", "amorphous TiSi", "amorphous Ti₃₅Al₁₅N₅₀", "amorphous Ti₃₅Si₂₂N₄₃", "amorphous Ti₃₇Al₂₇C₃₆", "amorphous Ti₃₈B₂₅N₃₇", "amorphous Ti₄₂C₁₇N₄₁", "amorphous Ti₄₂Si₈N₅₀", "amorphous Ti₄₇N₃₃O₂₀", "amorphous VN", "amorphous WN", "amorphous WSi₂", "amorphous W₂C", "amorphous W₂N", "amorphous W₃₆Si₁₄N₅₀", "amorphous W₃₉Si₂₃N₃₈", "amorphous W₄N", "amorphous W₅₀Si₂₀N₃₀", "amorphous W₆₄B₂₀N₁₆", "amorphous ZrB₂", "amorphous Zr₄₁Si₁₁N₄₈"], "about": "Plane-wave PAW DFT, on paths that a learned potential proposed, in cells of 100 to 120 atoms that learned potentials quenched. The other methods are single points on them, and PBEsol's and RPBE's are scaled to their own volumes. This missed its check. It rests on three loose measurements of Cu's activation energy, with a mark of 25% on average. The last probably includes the energy of solution, and our mean top over the element is 58% under it. We found no value that we could use for amorphous Ta–N, Ta–Si–N, Ti–Si–N, W–N or a carbide. In 32 scored cases in metallic glasses the same barrier was on average 53% off, and too low in all. So these single hops' barriers and rates shouldn't be taken for those of long-range diffusion. No solution energy was checked. Sites differ, so in nitrides and carbides a case's mean solution energy has a standard error of about 0.24 eV (34% of its typical size), and its mean barrier one of 0.23 eV (18%). In other hosts those are 0.16 eV (26%) and 0.18 eV (16%)."}], "members": [{"member": "amorphous Al₆₀Ti₄₀"}, {"member": "amorphous Co₂₀Fe₆₀B₂₀"}, {"member": "amorphous Co₅₀Ta₅₀"}, {"member": "amorphous Co₅₀Ti₅₀"}, {"member": "amorphous Co₅₀Zr₅₀"}, {"member": "amorphous Co₅₅W₄₅"}, {"member": "amorphous Co₆₉W₁₄P₁₇"}, {"member": "amorphous Cu₅₀Ta₅₀", "note": "In 5 of 6 places it took a host atom's site. Its record has doubts on 1 of 6 places.", "r²SCAN": 1.05, "PBEsol": 1.04, "RPBE": 0.93}, {"member": "amorphous Hf₄₁Si₁₁N₄₈", "note": "In 1 of 6 places it took a host atom's site.", "r²SCAN": 1.37, "PBEsol": 1.16, "RPBE": 1.15}, {"member": "amorphous Ir₄₅Ta₅₅", "note": "In 3 of 6 places it took a host atom's site.", "r²SCAN": 1.63, "PBEsol": 1.62, "RPBE": 1.56}, {"member": "amorphous MoN", "note": "In 1 of 6 places it took a host atom's site. Its record has doubts on 1 of 6 places.", "r²SCAN": 2.21, "PBEsol": 2.1, "RPBE": 1.9}, {"member": "amorphous Mo₂C", "note": "In 2 of 6 places it took a host atom's site. Its record has doubts on 1 of 6 places.", "r²SCAN": 2.08, "PBEsol": 2.06, "RPBE": 1.97}, {"member": "amorphous Mo₃₆Si₁₈N₄₆"}, {"member": "amorphous NbN", "note": "In 3 of 6 places it took a host atom's site. Its record has doubts on 2 of 6 places.", "r²SCAN": 3.06, "PBEsol": 3.18, "RPBE": 2.9}, {"member": "amorphous Ni₅₀Ta₅₀", "note": "In 5 of 6 places it took a host atom's site.", "r²SCAN": 1.61, "PBEsol": 1.63, "RPBE": 1.48}, {"member": "amorphous Ni₅₀Zr₅₀", "note": "In 3 of 6 places it took a host atom's site.", "r²SCAN": 1.22, "PBEsol": 1.28, "RPBE": 1.15}, {"member": "amorphous Ni₅₅W₄₅", "note": "In 6 of 6 places it took a host atom's site. Its record has doubts on 2 of 6 places.", "r²SCAN": 1.87, "PBEsol": 1.94, "RPBE": 1.77}, {"member": "amorphous Ni₆₀Nb₄₀", "note": "In 5 of 6 places it took a host atom's site. Its record has doubts on 1 of 6 places.", "r²SCAN": 1.32, "PBEsol": 1.41, "RPBE": 1.27}, {"member": "amorphous Ni₈₀P₂₀"}, {"member": "amorphous Pd₇₈Cu₆Si₁₆", "note": "In 3 of 6 places it took a host atom's site.", "r²SCAN": 0.98, "PBEsol": 1.16, "RPBE": 0.86}, {"member": "amorphous Pd₈₀Si₂₀", "note": "In 4 of 6 places it took a host atom's site.", "r²SCAN": 0.86, "PBEsol": 0.89, "RPBE": 0.81}, {"member": "amorphous Ru₃₇Ta₃₇N₂₆", "note": "In 2 of 6 places it took a host atom's site.", "r²SCAN": 3.5, "PBEsol": 3.65, "RPBE": 3.27}, {"member": "amorphous Ru₅₀Ta₅₀", "note": "In 2 of 6 places it took a host atom's site. Its record has doubts on 1 of 6 places.", "r²SCAN": 1.04, "PBEsol": 1.0, "RPBE": 0.96}, {"member": "amorphous Ru₅₀Ti₅₀", "note": "5 of 6 places gave a value. In 3 of 6 places it took a host atom's site. Its record has doubts on 1 of 6 places.", "r²SCAN": 0.91, "PBEsol": 0.97, "RPBE": 0.86}, {"member": "amorphous Ru₅₀Zr₅₀", "note": "In 3 of 6 places it took a host atom's site.", "r²SCAN": 1.24, "PBEsol": 1.37, "RPBE": 1.21}, {"member": "amorphous Ru₇₀Ta₃₀", "note": "In 4 of 6 places it took a host atom's site.", "r²SCAN": 1.47, "PBEsol": 1.5, "RPBE": 1.37}, {"member": "amorphous Ru₇₂B₂₈", "note": "In 2 of 6 places it took a host atom's site. Its record has doubts on 1 of 6 places.", "r²SCAN": 2.42, "PBEsol": 2.47, "RPBE": 2.27}, {"member": "amorphous Ru₈₀P₂₀", "note": "In 5 of 6 places it took a host atom's site. Its record has doubts on 1 of 6 places.", "r²SCAN": 2.16, "PBEsol": 2.27, "RPBE": 2.0}, {"member": "amorphous TaB₂", "note": "3 of 6 places gave a value. In 4 of 6 places it took a host atom's site. Its record has doubts on 1 of 6 places.", "PBEsol": 4.22, "RPBE": 3.87}, {"member": "amorphous TaC", "note": "5 of 6 places gave a value. In 2 of 6 places it took a host atom's site. Its record has doubts on 2 of 6 places.", "r²SCAN": 2.55, "PBEsol": 2.71, "RPBE": 2.44}, {"member": "amorphous TaN", "note": "Its record has doubts on 2 of 6 places.", "PBEsol": 3.02, "RPBE": 2.77}, {"member": "amorphous Ta₂N", "note": "In 1 of 6 places it took a host atom's site. Its record has doubts on 2 of 6 places.", "r²SCAN": 2.29, "PBEsol": 2.34, "RPBE": 2.18}, {"member": "amorphous Ta₃₆Si₁₄N₅₀", "note": "In 1 of 6 places it took a host atom's site. Its record has doubts on 5 of 6 places.", "r²SCAN": 2.3, "PBEsol": 2.11}, {"member": "amorphous Ta₃₉Al₁₄N₄₇", "note": "5 of 6 places gave a value. In 1 of 6 places it took a host atom's site.", "r²SCAN": 4.0, "PBEsol": 3.81, "RPBE": 3.57}, {"member": "amorphous Ta₄N", "note": "In 1 of 6 places it took a host atom's site.", "r²SCAN": 2.51, "PBEsol": 2.42, "RPBE": 2.28}, {"member": "amorphous Ta₄N₅", "note": "In 1 of 6 places it took a host atom's site. Its record has doubts on 1 of 6 places.", "r²SCAN": 3.27, "PBEsol": 2.88, "RPBE": 2.91}, {"member": "amorphous Ta₄₀W₃₅Si₂₅", "note": "In 4 of 6 places it took a host atom's site. Its record has doubts on 4 of 6 places.", "r²SCAN": 1.52, "PBEsol": 1.44, "RPBE": 1.38}, {"member": "amorphous Ta₅₀C₂₅N₂₅", "note": "In 2 of 6 places it took a host atom's site. Its record has doubts on 2 of 6 places.", "r²SCAN": 3.35, "PBEsol": 3.42, "RPBE": 3.12}, {"member": "amorphous Ta₅₀N₃₂O₁₈", "note": "5 of 6 places gave a value. In 1 of 6 places it took a host atom's site.", "r²SCAN": 2.46, "PBEsol": 2.28, "RPBE": 2.05}, {"member": "amorphous Ta₅₀Si₂₀N₃₀", "note": "In 3 of 6 places it took a host atom's site. Its record has doubts on 1 of 6 places.", "r²SCAN": 2.7, "PBEsol": 2.55, "RPBE": 2.46}, {"member": "amorphous Ta₇₅Si₂₅", "note": "In 5 of 6 places it took a host atom's site. Its record has doubts on 1 of 6 places.", "r²SCAN": 2.22, "PBEsol": 2.15, "RPBE": 2.0}, {"member": "amorphous TiB₂", "note": "Its record has doubts on 3 of 6 places.", "r²SCAN": 4.77, "PBEsol": 4.89, "RPBE": 4.59}, {"member": "amorphous TiN", "note": "In 1 of 4 places it took a host atom's site. Its record has doubts on 3 of 4 places.", "r²SCAN": 2.29, "PBEsol": 2.19, "RPBE": 2.04}, {"member": "amorphous TiSi", "note": "5 of 6 places gave a value. In 6 of 6 places it took a host atom's site.", "r²SCAN": 1.94, "PBEsol": 1.94, "RPBE": 1.73}, {"member": "amorphous Ti₃₅Al₁₅N₅₀", "note": "In 2 of 6 places it took a host atom's site. Its record has doubts on 2 of 6 places.", "r²SCAN": 2.68, "PBEsol": 2.23, "RPBE": 2.42}, {"member": "amorphous Ti₃₅Si₂₂N₄₃"}, {"member": "amorphous Ti₃₇Al₂₇C₃₆", "note": "In 4 of 6 places it took a host atom's site. Its record has doubts on 2 of 6 places.", "r²SCAN": 1.36, "PBEsol": 1.3, "RPBE": 1.24}, {"member": "amorphous Ti₃₈B₂₅N₃₇", "note": "In 2 of 6 places it took a host atom's site. Its record has doubts on 1 of 6 places.", "r²SCAN": 3.06, "PBEsol": 3.0, "RPBE": 2.78}, {"member": "amorphous Ti₄₂C₁₇N₄₁", "note": "Its record has doubts on 1 of 6 places.", "r²SCAN": 1.96, "PBEsol": 1.9, "RPBE": 1.75}, {"member": "amorphous Ti₄₂Si₈N₅₀", "note": "Its record has doubts on 1 of 6 places.", "r²SCAN": 3.03, "PBEsol": 2.8, "RPBE": 2.68}, {"member": "amorphous Ti₄₇N₃₃O₂₀", "note": "In 1 of 6 places it took a host atom's site. Its record has doubts on 2 of 6 places.", "r²SCAN": 2.54, "PBEsol": 2.33, "RPBE": 2.21}, {"member": "amorphous VN"}, {"member": "amorphous WN", "note": "Its record has doubts on 2 of 6 places.", "r²SCAN": 2.65, "PBEsol": 2.69, "RPBE": 2.43}, {"member": "amorphous WSi₂", "note": "In 1 of 6 places it took a host atom's site. Its record has doubts on 2 of 6 places.", "r²SCAN": 1.33, "PBEsol": 1.14, "RPBE": 1.12}, {"member": "amorphous W₂C", "note": "In 4 of 6 places it took a host atom's site. Its record has doubts on 3 of 6 places.", "r²SCAN": 2.14, "PBEsol": 2.28, "RPBE": 2.06}, {"member": "amorphous W₂N", "note": "In 1 of 6 places it took a host atom's site. Its record has doubts on 2 of 6 places.", "r²SCAN": 3.24, "PBEsol": 3.41, "RPBE": 2.99}, {"member": "amorphous W₃₆Si₁₄N₅₀", "note": "Its record has doubts on 2 of 6 places.", "r²SCAN": 2.14, "PBEsol": 2.04, "RPBE": 1.9}, {"member": "amorphous W₃₉Si₂₃N₃₈", "note": "Its record has doubts on 3 of 6 places.", "r²SCAN": 1.7, "PBEsol": 1.51, "RPBE": 1.37}, {"member": "amorphous W₄N", "note": "In 2 of 6 places it took a host atom's site. Its record has doubts on 1 of 6 places.", "PBEsol": 1.94, "RPBE": 1.88}, {"member": "amorphous W₅₀Si₂₀N₃₀", "note": "In 3 of 6 places it took a host atom's site. Its record has doubts on 4 of 6 places.", "r²SCAN": 2.73, "PBEsol": 2.87, "RPBE": 2.48}, {"member": "amorphous W₆₄B₂₀N₁₆", "note": "In 2 of 6 places it took a host atom's site. Its record has doubts on 1 of 6 places.", "r²SCAN": 3.65, "PBEsol": 3.78, "RPBE": 3.4}, {"member": "amorphous ZrB₂", "note": "In 3 of 6 places it took a host atom's site. Its record has doubts on 1 of 6 places.", "r²SCAN": 3.31, "PBEsol": 3.43, "RPBE": 3.2}, {"member": "amorphous Zr₄₁Si₁₁N₄₈", "note": "In 2 of 6 places it took a host atom's site.", "r²SCAN": 1.27, "PBEsol": 1.29, "RPBE": 1.09}]}, {"quantity": "the mean energy at that hop's top, against the guest's element, in eV", "methods_and_checks": [{"for": ["amorphous Al₆₀Ti₄₀", "amorphous Co₅₀Ta₅₀", "amorphous Co₅₀Ti₅₀", "amorphous Co₅₀Zr₅₀", "amorphous Co₅₅W₄₅", "amorphous Cu₅₀Ta₅₀", "amorphous Ir₄₅Ta₅₅", "amorphous Ni₅₀Ta₅₀", "amorphous Ni₅₀Zr₅₀", "amorphous Ni₅₅W₄₅", "amorphous Ni₆₀Nb₄₀", "amorphous Ru₅₀Ta₅₀", "amorphous Ru₅₀Ti₅₀", "amorphous Ru₅₀Zr₅₀", "amorphous Ru₇₀Ta₃₀"], "about": "Plane-wave PAW DFT, on paths that a learned potential proposed, in cells of 100 to 120 atoms that learned potentials quenched. The other methods are single points on them, and PBEsol's and RPBE's are scaled to their own volumes. This missed its check. In 16 scored cases in glasses of metals alone, the main method's mean barrier was on average 48% from the measured activation energy of diffusion (Hahn et al., 1987; Dörner and Mehrer, 1991; Sharma et al., 1994; Faupel et al., 2003; Rigoni et al., 2024), and too low in all, where our mark was 20%. So these single hops' barriers and rates shouldn't be taken for those of long-range diffusion. Changes between guests in one glass were off by a mean of 0.18 eV, or 65% of their measured size, and 8 of the 8 over 0.3 eV had the right sign. Ag's mean barrier in CuZr was 32% over a doubtful measurement that we had set aside beforehand. No solution energy was checked. Sites differ, so in nitrides and carbides a case's mean solution energy has a standard error of about 0.24 eV (34% of its typical size), and its mean barrier one of 0.23 eV (18%). In other hosts those are 0.16 eV (26%) and 0.18 eV (16%)."}, {"for": ["amorphous Co₂₀Fe₆₀B₂₀", "amorphous Co₆₉W₁₄P₁₇", "amorphous Ni₈₀P₂₀", "amorphous Pd₇₈Cu₆Si₁₆", "amorphous Pd₈₀Si₂₀", "amorphous Ru₇₂B₂₈", "amorphous Ru₈₀P₂₀"], "about": "Plane-wave PAW DFT, on paths that a learned potential proposed, in cells of 100 to 120 atoms that learned potentials quenched. The other methods are single points on them, and PBEsol's and RPBE's are scaled to their own volumes. This missed its check. In 16 scored cases in Pd–Cu–Si and Fe–Ni–B glasses, the main method's mean barrier was on average 58% from the measured activation energy of diffusion (as tabulated by Faupel et al., Rev. Mod. Phys., 2003), and too low in all, where our mark was 25%. So these single hops' barriers and rates shouldn't be taken for those of long-range diffusion. Changes between guests in one glass were off by a mean of 0.84 eV, or 95% of their measured size, and 29 of the 45 over 0.3 eV had the right sign. No solution energy was checked. Sites differ, so in nitrides and carbides a case's mean solution energy has a standard error of about 0.24 eV (34% of its typical size), and its mean barrier one of 0.23 eV (18%). In other hosts those are 0.16 eV (26%) and 0.18 eV (16%)."}, {"for": ["amorphous Hf₄₁Si₁₁N₄₈", "amorphous MoN", "amorphous Mo₂C", "amorphous Mo₃₆Si₁₈N₄₆", "amorphous NbN", "amorphous Ru₃₇Ta₃₇N₂₆", "amorphous TaB₂", "amorphous TaC", "amorphous TaN", "amorphous Ta₂N", "amorphous Ta₃₆Si₁₄N₅₀", "amorphous Ta₃₉Al₁₄N₄₇", "amorphous Ta₄N", "amorphous Ta₄N₅", "amorphous Ta₄₀W₃₅Si₂₅", "amorphous Ta₅₀C₂₅N₂₅", "amorphous Ta₅₀N₃₂O₁₈", "amorphous Ta₅₀Si₂₀N₃₀", "amorphous Ta₇₅Si₂₅", "amorphous TiB₂", "amorphous TiN", "amorphous TiSi", "amorphous Ti₃₅Al₁₅N₅₀", "amorphous Ti₃₅Si₂₂N₄₃", "amorphous Ti₃₇Al₂₇C₃₆", "amorphous Ti₃₈B₂₅N₃₇", "amorphous Ti₄₂C₁₇N₄₁", "amorphous Ti₄₂Si₈N₅₀", "amorphous Ti₄₇N₃₃O₂₀", "amorphous VN", "amorphous WN", "amorphous WSi₂", "amorphous W₂C", "amorphous W₂N", "amorphous W₃₆Si₁₄N₅₀", "amorphous W₃₉Si₂₃N₃₈", "amorphous W₄N", "amorphous W₅₀Si₂₀N₃₀", "amorphous W₆₄B₂₀N₁₆", "amorphous ZrB₂", "amorphous Zr₄₁Si₁₁N₄₈"], "about": "Plane-wave PAW DFT, on paths that a learned potential proposed, in cells of 100 to 120 atoms that learned potentials quenched. The other methods are single points on them, and PBEsol's and RPBE's are scaled to their own volumes. This missed its check. It rests on three loose measurements of Cu's activation energy, with a mark of 25% on average. The last probably includes the energy of solution, and our mean top over the element is 58% under it. We found no value that we could use for amorphous Ta–N, Ta–Si–N, Ti–Si–N, W–N or a carbide. In 32 scored cases in metallic glasses the same barrier was on average 53% off, and too low in all. So these single hops' barriers and rates shouldn't be taken for those of long-range diffusion. No solution energy was checked. Sites differ, so in nitrides and carbides a case's mean solution energy has a standard error of about 0.24 eV (34% of its typical size), and its mean barrier one of 0.23 eV (18%). In other hosts those are 0.16 eV (26%) and 0.18 eV (16%)."}], "members": [{"member": "amorphous Al₆₀Ti₄₀"}, {"member": "amorphous Co₂₀Fe₆₀B₂₀"}, {"member": "amorphous Co₅₀Ta₅₀"}, {"member": "amorphous Co₅₀Ti₅₀"}, {"member": "amorphous Co₅₀Zr₅₀"}, {"member": "amorphous Co₅₅W₄₅"}, {"member": "amorphous Co₆₉W₁₄P₁₇"}, {"member": "amorphous Cu₅₀Ta₅₀", "note": "In 5 of 6 places it took a host atom's site. Its record has doubts on 1 of 6 places.", "r²SCAN": 2.79, "PBEsol": 2.68, "RPBE": 2.65}, {"member": "amorphous Hf₄₁Si₁₁N₄₈", "note": "In 1 of 6 places it took a host atom's site.", "r²SCAN": 3.35, "PBEsol": 2.76, "RPBE": 3.32}, {"member": "amorphous Ir₄₅Ta₅₅", "note": "In 3 of 6 places it took a host atom's site.", "r²SCAN": 4.0, "PBEsol": 3.61, "RPBE": 3.87}, {"member": "amorphous MoN", "note": "In 1 of 6 places it took a host atom's site. Its record has doubts on 1 of 6 places.", "r²SCAN": 4.14, "PBEsol": 3.46, "RPBE": 4.11}, {"member": "amorphous Mo₂C", "note": "In 2 of 6 places it took a host atom's site. Its record has doubts on 1 of 6 places.", "r²SCAN": 5.49, "PBEsol": 5.12, "RPBE": 5.37}, {"member": "amorphous Mo₃₆Si₁₈N₄₆"}, {"member": "amorphous NbN", "note": "In 3 of 6 places it took a host atom's site. Its record has doubts on 2 of 6 places.", "r²SCAN": 5.32, "PBEsol": 5.06, "RPBE": 5.27}, {"member": "amorphous Ni₅₀Ta₅₀", "note": "In 5 of 6 places it took a host atom's site.", "r²SCAN": 4.13, "PBEsol": 3.96, "RPBE": 3.93}, {"member": "amorphous Ni₅₀Zr₅₀", "note": "In 3 of 6 places it took a host atom's site.", "r²SCAN": 1.47, "PBEsol": 1.54, "RPBE": 1.63}, {"member": "amorphous Ni₅₅W₄₅", "note": "In 6 of 6 places it took a host atom's site. Its record has doubts on 2 of 6 places.", "r²SCAN": 4.14, "PBEsol": 3.97}, {"member": "amorphous Ni₆₀Nb₄₀", "note": "In 5 of 6 places it took a host atom's site. Its record has doubts on 1 of 6 places.", "r²SCAN": 3.35, "PBEsol": 3.28, "RPBE": 3.2}, {"member": "amorphous Ni₈₀P₂₀"}, {"member": "amorphous Pd₇₈Cu₆Si₁₆", "note": "In 3 of 6 places it took a host atom's site.", "PBEsol": 1.04, "RPBE": 0.85}, {"member": "amorphous Pd₈₀Si₂₀", "note": "In 4 of 6 places it took a host atom's site.", "r²SCAN": 1.1, "PBEsol": 1.0, "RPBE": 0.93}, {"member": "amorphous Ru₃₇Ta₃₇N₂₆", "note": "In 2 of 6 places it took a host atom's site.", "r²SCAN": 6.3, "PBEsol": 5.88, "RPBE": 5.9}, {"member": "amorphous Ru₅₀Ta₅₀", "note": "In 2 of 6 places it took a host atom's site. Its record has doubts on 1 of 6 places.", "r²SCAN": 3.43, "PBEsol": 3.25, "RPBE": 3.34}, {"member": "amorphous Ru₅₀Ti₅₀", "note": "5 of 6 places gave a value. In 3 of 6 places it took a host atom's site. Its record has doubts on 1 of 6 places.", "r²SCAN": 2.18, "PBEsol": 1.9, "RPBE": 2.1}, {"member": "amorphous Ru₅₀Zr₅₀", "note": "In 3 of 6 places it took a host atom's site.", "r²SCAN": 1.8, "PBEsol": 1.75, "RPBE": 1.85}, {"member": "amorphous Ru₇₀Ta₃₀", "note": "In 4 of 6 places it took a host atom's site.", "r²SCAN": 3.25, "PBEsol": 3.08, "RPBE": 3.13}, {"member": "amorphous Ru₇₂B₂₈", "note": "In 2 of 6 places it took a host atom's site. Its record has doubts on 1 of 6 places.", "r²SCAN": 4.95, "PBEsol": 4.87, "RPBE": 4.75}, {"member": "amorphous Ru₈₀P₂₀", "note": "In 5 of 6 places it took a host atom's site. Its record has doubts on 1 of 6 places.", "r²SCAN": 4.44, "PBEsol": 4.37, "RPBE": 4.16}, {"member": "amorphous TaB₂", "note": "3 of 6 places gave a value. In 4 of 6 places it took a host atom's site. Its record has doubts on 1 of 6 places.", "r²SCAN": 8.6, "PBEsol": 8.12, "RPBE": 8.12}, {"member": "amorphous TaC", "note": "5 of 6 places gave a value. In 2 of 6 places it took a host atom's site. Its record has doubts on 2 of 6 places.", "r²SCAN": 4.72, "PBEsol": 4.2, "RPBE": 4.54}, {"member": "amorphous TaN", "note": "Its record has doubts on 2 of 6 places.", "r²SCAN": 5.63, "PBEsol": 5.12, "RPBE": 5.36}, {"member": "amorphous Ta₂N", "note": "In 1 of 6 places it took a host atom's site. Its record has doubts on 2 of 6 places.", "r²SCAN": 3.61, "PBEsol": 3.23, "RPBE": 3.56}, {"member": "amorphous Ta₃₆Si₁₄N₅₀", "note": "In 1 of 6 places it took a host atom's site. Its record has doubts on 5 of 6 places.", "r²SCAN": 4.95, "PBEsol": 3.93, "RPBE": 4.68}, {"member": "amorphous Ta₃₉Al₁₄N₄₇", "note": "5 of 6 places gave a value. In 1 of 6 places it took a host atom's site.", "r²SCAN": 6.66, "PBEsol": 6.19, "RPBE": 6.21}, {"member": "amorphous Ta₄N", "note": "In 1 of 6 places it took a host atom's site.", "r²SCAN": 3.62, "PBEsol": 3.44, "RPBE": 3.57}, {"member": "amorphous Ta₄N₅", "note": "In 1 of 6 places it took a host atom's site. Its record has doubts on 1 of 6 places.", "r²SCAN": 5.56, "PBEsol": 4.68, "RPBE": 5.37}, {"member": "amorphous Ta₄₀W₃₅Si₂₅", "note": "In 4 of 6 places it took a host atom's site. Its record has doubts on 4 of 6 places.", "r²SCAN": 4.92, "PBEsol": 4.52, "RPBE": 4.7}, {"member": "amorphous Ta₅₀C₂₅N₂₅", "note": "In 2 of 6 places it took a host atom's site. Its record has doubts on 2 of 6 places.", "r²SCAN": 6.3, "PBEsol": 5.67, "RPBE": 5.95}, {"member": "amorphous Ta₅₀N₃₂O₁₈", "note": "5 of 6 places gave a value. In 1 of 6 places it took a host atom's site.", "r²SCAN": 4.5, "PBEsol": 3.9, "RPBE": 4.57}, {"member": "amorphous Ta₅₀Si₂₀N₃₀", "note": "In 3 of 6 places it took a host atom's site. Its record has doubts on 1 of 6 places.", "r²SCAN": 4.79, "PBEsol": 4.46, "RPBE": 4.54}, {"member": "amorphous Ta₇₅Si₂₅", "note": "In 5 of 6 places it took a host atom's site. Its record has doubts on 1 of 6 places.", "r²SCAN": 5.13, "PBEsol": 4.8, "RPBE": 4.92}, {"member": "amorphous TiB₂"}, {"member": "amorphous TiN", "note": "In 1 of 4 places it took a host atom's site. Its record has doubts on 3 of 4 places.", "r²SCAN": 4.53, "PBEsol": 4.01, "RPBE": 4.41}, {"member": "amorphous TiSi", "note": "5 of 6 places gave a value. In 6 of 6 places it took a host atom's site.", "r²SCAN": 3.68, "PBEsol": 3.52, "RPBE": 3.45}, {"member": "amorphous Ti₃₅Al₁₅N₅₀", "note": "In 2 of 6 places it took a host atom's site. Its record has doubts on 2 of 6 places.", "r²SCAN": 4.4, "PBEsol": 3.66, "RPBE": 4.19}, {"member": "amorphous Ti₃₅Si₂₂N₄₃"}, {"member": "amorphous Ti₃₇Al₂₇C₃₆", "note": "In 4 of 6 places it took a host atom's site. Its record has doubts on 2 of 6 places.", "r²SCAN": 3.42, "PBEsol": 3.09, "RPBE": 3.26}, {"member": "amorphous Ti₃₈B₂₅N₃₇", "note": "In 2 of 6 places it took a host atom's site. Its record has doubts on 1 of 6 places.", "r²SCAN": 6.54, "PBEsol": 5.74, "RPBE": 6.2}, {"member": "amorphous Ti₄₂C₁₇N₄₁", "note": "Its record has doubts on 1 of 6 places.", "r²SCAN": 3.76, "PBEsol": 3.06, "RPBE": 3.73}, {"member": "amorphous Ti₄₂Si₈N₅₀", "note": "Its record has doubts on 1 of 6 places.", "r²SCAN": 4.05, "PBEsol": 3.32, "RPBE": 3.98}, {"member": "amorphous Ti₄₇N₃₃O₂₀", "note": "In 1 of 6 places it took a host atom's site. Its record has doubts on 2 of 6 places.", "r²SCAN": 4.49, "PBEsol": 3.98, "RPBE": 4.49}, {"member": "amorphous VN"}, {"member": "amorphous WN", "note": "Its record has doubts on 2 of 6 places.", "r²SCAN": 4.85, "PBEsol": 4.26, "RPBE": 4.7}, {"member": "amorphous WSi₂", "note": "In 1 of 6 places it took a host atom's site. Its record has doubts on 2 of 6 places.", "r²SCAN": 3.94, "PBEsol": 3.43, "RPBE": 3.62}, {"member": "amorphous W₂C", "note": "In 4 of 6 places it took a host atom's site. Its record has doubts on 3 of 6 places.", "r²SCAN": 6.11, "PBEsol": 5.87, "RPBE": 5.87}, {"member": "amorphous W₂N", "note": "In 1 of 6 places it took a host atom's site. Its record has doubts on 2 of 6 places.", "r²SCAN": 5.31, "PBEsol": 4.94, "RPBE": 5.1}, {"member": "amorphous W₃₆Si₁₄N₅₀", "note": "Its record has doubts on 2 of 6 places.", "r²SCAN": 3.74, "PBEsol": 3.12, "RPBE": 3.77}, {"member": "amorphous W₃₉Si₂₃N₃₈", "note": "Its record has doubts on 3 of 6 places.", "PBEsol": 3.23, "RPBE": 3.65}, {"member": "amorphous W₄N", "note": "In 2 of 6 places it took a host atom's site. Its record has doubts on 1 of 6 places.", "r²SCAN": 5.41, "PBEsol": 4.96, "RPBE": 5.14}, {"member": "amorphous W₅₀Si₂₀N₃₀", "note": "In 3 of 6 places it took a host atom's site. Its record has doubts on 4 of 6 places.", "r²SCAN": 5.02, "PBEsol": 4.58, "RPBE": 4.71}, {"member": "amorphous W₆₄B₂₀N₁₆", "note": "In 2 of 6 places it took a host atom's site. Its record has doubts on 1 of 6 places.", "r²SCAN": 6.34, "PBEsol": 6.16, "RPBE": 6.03}, {"member": "amorphous ZrB₂", "note": "In 3 of 6 places it took a host atom's site. Its record has doubts on 1 of 6 places.", "r²SCAN": 6.41, "PBEsol": 6.23, "RPBE": 6.26}, {"member": "amorphous Zr₄₁Si₁₁N₄₈", "note": "In 2 of 6 places it took a host atom's site.", "r²SCAN": 2.81, "PBEsol": 2.4, "RPBE": 2.85}]}]}